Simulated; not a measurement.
{"material": "Hf0.5Zr0.5O2 with Al on 6.25% of the cation sites and H on 3.12% of the anion sites, stress-free", "wanted": "its permittivity, stiffness and piezoelectric constants", "series": ["Hf0.5Zr0.5O2 with 2 Al on cation sites and 2 X on anion sites, in a cell of 32 formula units, stress-free: the element X changes", "Hf0.5Zr0.5O2 with n Al on cation sites and n H on anion sites, in a cell of 32 formula units, stress-free: the number n changes", "Fluorite oxides with 2 Al on cation sites and 2 H on anion sites, in a cell of 32 formula units, stress-free: the host changes", "Hf0.5Zr0.5O2 with 2 X on cation sites and 2 H on anion sites, in a cell of 32 formula units, stress-free: the element X changes"], "method": "Plane-wave PAW DFT in our DFT code, at 0 K, in a neutral periodic cell of 32 formula units, Hf15Zr15Al2O62H2, with a smooth cutoff centred at 570 eV (510 in HSE06). Structures were searched with the learned potential PET-MAD, and relaxed on the forces of r²SCAN+rVV10. The cations are in one fixed quasi-random arrangement. Vacancies and guest anions are on the lowest sites that a search of each stress-free phase found. The search for the tetragonal phase leans against forms in which Hf and Zr lose their eighth bond, so such a form can lie lower. The cell's edges are relaxed and its angles held, but for the monoclinic one. Values in r²SCAN, PBEsol, LDA and HSE06 are each relaxed again in that functional, on its own lattice. Gaps are between the last filled and the first empty level on four k-points that include Γ, after a search for lower electronic states. Optical permittivities and Born charges are by perturbation theory, on k-points that our DFT code refines. The ions' harmonic response, the stiffness and the Berry phases are by finite differences on the k-point (¼, ¼, ¼), and in HSE06 on those four points.", "definitions": "Permittivities are relative and at fixed strain, stiffnesses are at fixed field, and piezoelectric constants are the proper ones. All are those of one domain, with no part from moving walls, hopping defects or a change of phase. Axes 1, 2 and 3 are x, y and z, which lie along or near each cell's a, b and c. In the polar phase a is the long axis, and c points along the polarisation as counted from the fluorite structure. The tetragonal phase has a cell like the fluorite's, and its fourfold axis is that of its largest shift, which is usually a. d33f is along c, with the plane across it clamped. A mean is a third of the trace. The effective polar frequency is that at which one vibration with all the Born charges' strength would give the ions' part of the permittivity. The shifts are means along axis 3, for a field or a strain along it, and linearity is tested only there. Coordinations are Hoppe's effective ones.", "known_errors": ["Mean errors of r²SCAN+rVV10 against measurements at room temperature, with marks that were set beforehand: monoclinic and polar fluorites' static permittivity, 17% on 4 values (mark 25%); bulk yttria-stabilised zirconia's static permittivity, 21% on 4 values (mark 20%) and 44% on 1 change with doping, which misses; doped tetragonal and cubic films' static permittivity, 41% on 6 values (mark 25%), which misses; yttria-stabilised zirconia's optical permittivity, 9% on 1 value (mark 10%).", "For HfO2 and its alloys alone, the sizes were off by these amounts: static permittivity −31 to +145% (8 values).", "For ZrO2 and its alloys alone, the sizes were off by these amounts: static permittivity −11 to +27% (6 values); optical permittivity +9% (1 value).", "Laboratories differ by up to about half on these permittivities. Stiffnesses, piezoelectric constants, strained films and uncompensated vacancies weren't checked against measurements.", "Against denser k-meshes, in one or two doped cells, the semilocal permittivities, stiffnesses and e33 moved by 0.2% at most, and the shears' e by under 2%, but the one k-point splits tetragonal HfO2's two equal principal values by up to 6%.", "In 16 polar cells VASP, along our DFT code's patterns of shifts, differed on average by 2.9% in the ions' part of ε33, 3.7% in e33 and 0.6% in C33.", "In 3 doped hafnias, the standard deviation between two or three quasi-random arrangements was 0 to 2% in the monoclinic phase's mean static permittivity, 1 to 5% in the polar one's, 18 to 39% in the tetragonal one's and 7 to 43% in e33.", "In 5 doped zirconias, the standard deviation between two or three quasi-random arrangements was 0 to 1% in the monoclinic phase's mean static permittivity, 1 to 10% in the polar one's, 2 to 7% in the tetragonal one's and 3 to 32% in e33."], "doubts": ["Some of these results are doubtful; see the notes after them."], "phases": {"polar orthorhombic (Pca2₁)": {"mean_static_permittivity": {"r²SCAN+rVV10": 23.2, "r²SCAN": 24.0, "PBEsol": 24.5, "LDA": 23.3, "HSE06": 23.1}, "static_permittivity_11_22_33": {"r²SCAN+rVV10": [19.5, 24.7, 25.5], "r²SCAN": [19.9, 25.9, 26.2], "PBEsol": [20.7, 26.4, 26.5], "LDA": [19.7, 24.8, 25.5], "HSE06": [19.3, 24.8, 25.2]}, "mean_optical_permittivity": {"r²SCAN+rVV10": 4.83, "r²SCAN": 4.81, "PBEsol": 5.26, "LDA": 5.27, "HSE06": 4.5}, "e33_C_per_m2": {"r²SCAN+rVV10": -1.54, "r²SCAN": -1.42, "PBEsol": -1.48, "LDA": -1.66, "HSE06": -1.4}, "e31_C_per_m2": {"r²SCAN+rVV10": -1.61, "r²SCAN": -1.84, "PBEsol": -1.51, "LDA": -1.19, "HSE06": -1.88}, "e32_C_per_m2": {"r²SCAN+rVV10": -1.53, "r²SCAN": -1.49, "PBEsol": -1.49, "LDA": -1.51, "HSE06": -1.43}, "e15_C_per_m2": {"r²SCAN+rVV10": -0.27, "r²SCAN": -0.33, "PBEsol": -0.26, "LDA": -0.19, "HSE06": -0.34}, "e24_C_per_m2": {"r²SCAN+rVV10": 0.75, "r²SCAN": 0.76, "PBEsol": 0.78, "LDA": 0.81, "HSE06": 0.69}, "d33_pm_per_V": {"r²SCAN+rVV10": -2.4, "r²SCAN": -1.9, "PBEsol": -2.4, "LDA": -3.1, "HSE06": -1.9}, "d31_pm_per_V": {"r²SCAN+rVV10": -3.0, "r²SCAN": -4.3, "PBEsol": -2.8, "LDA": -1.1, "HSE06": -4.6}, "d32_pm_per_V": {"r²SCAN+rVV10": -2.1, "r²SCAN": -1.8, "PBEsol": -2.2, "LDA": -2.4, "HSE06": -1.5}, "d15_pm_per_V": {"r²SCAN+rVV10": -3.5, "r²SCAN": -4.7, "PBEsol": -3.7, "LDA": -2.3, "HSE06": -5.0}, "d24_pm_per_V": {"r²SCAN+rVV10": 8.7, "r²SCAN": 9.0, "PBEsol": 9.7, "LDA": 9.5, "HSE06": 8.0}, "d33f_pm_per_V": {"r²SCAN+rVV10": -3.96, "r²SCAN": -3.64, "PBEsol": -3.99, "LDA": -4.32, "HSE06": -3.52}, "C11_C22_C33_GPa": {"r²SCAN+rVV10": [354, 390, 388], "r²SCAN": [330, 388, 389], "PBEsol": [344, 374, 372], "LDA": [381, 392, 386], "HSE06": [326, 396, 396]}, "C23_C13_C12_GPa": {"r²SCAN+rVV10": [132, 109, 139], "r²SCAN": [131, 100, 129], "PBEsol": [129, 110, 137], "LDA": [137, 127, 155], "HSE06": [132, 96, 126]}, "C44_C55_C66_GPa": {"r²SCAN+rVV10": [86, 76, 114], "r²SCAN": [84, 70, 109], "PBEsol": [80, 72, 109], "LDA": [85, 79, 118], "HSE06": [87, 68, 109]}, "Hill_bulk_and_shear_moduli_GPa": {"r²SCAN+rVV10": [210, 103], "r²SCAN": [202, 99], "PBEsol": [204, 97], "LDA": [222, 104], "HSE06": [201, 100]}, "gap_eV": {"r²SCAN+rVV10": 4.48, "r²SCAN": 4.5, "PBEsol": 3.9, "LDA": 3.86, "HSE06": 5.54}, "lattice_constants_A": {"r²SCAN+rVV10": [5.253, 5.013, 5.037], "r²SCAN": [5.27, 5.023, 5.051], "PBEsol": [5.242, 5.009, 5.031], "LDA": [5.194, 4.971, 4.989], "HSE06": [5.261, 5.018, 5.045]}, "what_explains_them_in_r²SCAN+rVV10": {"volume_per_cation_site_A3": 33.15, "density_g_per_cm3": 7.972, "by_element": {"Al": {"coordination": 5.3, "bond_A": 1.919, "bader_charge_e": 2.59, "mean_born_charge_e": 3.39, "shift_against_O_pm_per_MV_per_cm": 0.53, "shift_against_O_pm_per_percent_of_strain": -0.68}, "Hf": {"coordination": 6.6, "bond_A": 2.12, "bader_charge_e": 2.72, "mean_born_charge_e": 5.18, "shift_against_O_pm_per_MV_per_cm": 0.84, "shift_against_O_pm_per_percent_of_strain": -0.99}, "Zr": {"coordination": 6.6, "bond_A": 2.136, "bader_charge_e": 2.68, "mean_born_charge_e": 5.29, "shift_against_O_pm_per_MV_per_cm": 0.9, "shift_against_O_pm_per_percent_of_strain": -1.19}, "O": {"coordination": 3.3, "bond_A": 2.113, "bader_charge_e": -1.37, "mean_born_charge_e": -2.61}, "H": {"coordination": 2.7, "bond_A": 2.064, "bader_charge_e": -0.63, "mean_born_charge_e": -0.92, "shift_against_O_pm_per_MV_per_cm": -0.47, "shift_against_O_pm_per_percent_of_strain": 0.86}}, "largest_shear_stress_that_the_held_shape_leaves_GPa": 0.7, "anions'_mean_polar_shift_A": 0.244, "vacancies'_and_guest_anions'_sites": [{"what": "H", "bonded_sites": ["Al", "Zr", "Zr"], "nearest_dopant_A": 2.1}, {"what": "H", "bonded_sites": ["Al", "Hf", "Hf", "Hf"], "nearest_dopant_A": 2.2}], "effective_polar_frequency_per_cm": 311, "ions'_part_of_the_permittivity_33": {"linear": 20.7, "between fields of ±1 MV/cm": 20.8}, "with_the_ions_clamped": {"e33_C_per_m2": 0.57, "C33_GPa": 439}, "ions'_part_of_e33_C_per_m2": {"linear": -2.11, "between strains of ±0.5%": -2.11}}}, "tetragonal (P4₂/nmc)": {"mean_static_permittivity": {"r²SCAN+rVV10": 42.9, "r²SCAN": 29.7, "PBEsol": 27.8, "LDA": 39.7, "HSE06": 25.9}, "static_permittivity's_principal_values": {"r²SCAN+rVV10": [17.7, 33.3, 77.8], "r²SCAN": [17.8, 26.4, 44.8], "PBEsol": [19.3, 25.9, 38.3], "LDA": [18.9, 39.7, 60.6], "HSE06": [17.7, 23.2, 36.8]}, "mean_optical_permittivity": {"r²SCAN+rVV10": 4.82, "r²SCAN": 4.77, "PBEsol": 5.22, "LDA": 5.29, "HSE06": 4.47}, "gap_eV": {"r²SCAN+rVV10": 4.53, "r²SCAN": 4.5, "PBEsol": 3.97, "LDA": 3.97, "HSE06": 5.59}, "lattice_constants_A": {"r²SCAN+rVV10": [5.202, 5.047, 5.053], "r²SCAN": [5.232, 5.067, 5.068], "PBEsol": [5.192, 5.058, 5.049], "LDA": [5.116, 5.001, 5.003], "HSE06": [5.221, 5.065, 5.064]}, "share_of_Hf_and_Zr_with_eight_bonds_of_those_that_vacancies_allow": {"r²SCAN+rVV10": 0.6, "r²SCAN": 0.47, "PBEsol": 0.43, "LDA": 0.77, "HSE06": 0.4}, "no_value": {"r²SCAN+rVV10": "It's unstable against some strain, so nothing that rests on its stiffness is given."}, "what_explains_them_in_r²SCAN+rVV10": {"volume_per_cation_site_A3": 33.17, "density_g_per_cm3": 7.969, "by_element": {"Al": {"coordination": 4.0, "bond_A": 1.81, "bader_charge_e": 2.59, "mean_born_charge_e": 3.25, "shift_against_O_pm_per_MV_per_cm": -1.32}, "Hf": {"coordination": 6.3, "bond_A": 2.112, "bader_charge_e": 2.72, "mean_born_charge_e": 5.19, "shift_against_O_pm_per_MV_per_cm": 2.84}, "Zr": {"coordination": 6.7, "bond_A": 2.145, "bader_charge_e": 2.69, "mean_born_charge_e": 5.28, "shift_against_O_pm_per_MV_per_cm": 2.33}, "O": {"coordination": 3.1, "bond_A": 2.103, "bader_charge_e": -1.37, "mean_born_charge_e": -2.61}, "H": {"coordination": 3.0, "bond_A": 2.134, "bader_charge_e": -0.62, "mean_born_charge_e": -0.98, "shift_against_O_pm_per_MV_per_cm": -1.16}}, "largest_shear_stress_that_the_held_shape_leaves_GPa": 1.2, "anions'_mean_tetragonal_shift_along_a_b_c_A": [0.31, 0.0, 0.04], "vacancies'_and_guest_anions'_sites": [{"what": "H", "bonded_sites": ["Al", "Hf", "Hf", "Hf"], "nearest_dopant_A": 2.4}, {"what": "H", "bonded_sites": ["Al", "Zr", "Zr", "Zr"], "nearest_dopant_A": 2.4}], "effective_polar_frequency_per_cm": 215, "ions'_part_of_the_permittivity_33": {"linear": 45.5, "between fields of ±1 MV/cm": 55.9}}}, "monoclinic (P2₁/c)": {"mean_static_permittivity": {"r²SCAN+rVV10": 17.9, "r²SCAN": 18.3, "PBEsol": 18.9, "LDA": 18.0, "HSE06": 17.7}, "static_permittivity's_principal_values": {"r²SCAN+rVV10": [15.0, 18.5, 20.3], "r²SCAN": [15.4, 18.8, 20.8], "PBEsol": [15.7, 19.4, 21.5], "LDA": [14.9, 18.5, 20.5], "HSE06": [15.1, 18.1, 20.0]}, "mean_optical_permittivity": {"r²SCAN+rVV10": 4.66, "r²SCAN": 4.63, "PBEsol": 5.06, "LDA": 5.07, "HSE06": 4.34}, "Hill_bulk_and_shear_moduli_GPa": {"r²SCAN+rVV10": [192, 93]}, "gap_eV": {"r²SCAN+rVV10": 4.12, "r²SCAN": 4.15, "PBEsol": 3.54, "LDA": 3.48, "HSE06": 5.15}, "lattice_constants_A": {"r²SCAN+rVV10": [5.269, 5.117, 5.162], "r²SCAN": [5.298, 5.137, 5.161], "PBEsol": [5.268, 5.114, 5.156], "LDA": [5.214, 5.069, 5.123], "HSE06": [5.293, 5.138, 5.149]}, "what_explains_them_in_r²SCAN+rVV10": {"angles_deg": [90.0, 90.0, 99.6], "volume_per_cation_site_A3": 34.31, "density_g_per_cm3": 7.704, "by_element": {"Al": {"coordination": 5.3, "bond_A": 1.934, "bader_charge_e": 2.59, "mean_born_charge_e": 3.38, "shift_against_O_pm_per_MV_per_cm": 0.64}, "Hf": {"coordination": 6.7, "bond_A": 2.122, "bader_charge_e": 2.71, "mean_born_charge_e": 5.12, "shift_against_O_pm_per_MV_per_cm": 0.51}, "Zr": {"coordination": 6.6, "bond_A": 2.131, "bader_charge_e": 2.68, "mean_born_charge_e": 5.2, "shift_against_O_pm_per_MV_per_cm": 0.53}, "O": {"coordination": 3.4, "bond_A": 2.116, "bader_charge_e": -1.37, "mean_born_charge_e": -2.58}, "H": {"coordination": 2.2, "bond_A": 2.046, "bader_charge_e": -0.6, "mean_born_charge_e": -0.87, "shift_against_O_pm_per_MV_per_cm": -0.06}}, "largest_shear_stress_that_the_held_shape_leaves_GPa": 1.1, "vacancies'_and_guest_anions'_sites": [{"what": "H", "bonded_sites": ["Al", "Hf", "Zr"], "nearest_dopant_A": 2.1}, {"what": "H", "bonded_sites": ["Al", "Hf", "Zr"], "nearest_dopant_A": 2.0}], "effective_polar_frequency_per_cm": 358, "ions'_part_of_the_permittivity_33": {"linear": 14.0, "between fields of ±1 MV/cm": 14.0}}}}, "changes": {"from": "Hf0.5Zr0.5O2, stress-free", "the polar phase's mean static permittivity": {"r²SCAN+rVV10": 0.3, "r²SCAN": 0.4, "PBEsol": 0.3, "LDA": 0.6, "HSE06": 0.4, "methods_agree_on_the_sign": "yes"}, "the polar phase's e33, in C/m²": {"r²SCAN+rVV10": -0.02, "r²SCAN": -0.05, "PBEsol": -0.04, "LDA": -0.05, "HSE06": -0.05, "methods_agree_on_the_sign": "yes"}, "the polar phase's d33 with its plane clamped, in pm/V": {"r²SCAN+rVV10": -0.08, "r²SCAN": -0.16, "PBEsol": -0.17, "LDA": -0.16, "HSE06": -0.2, "methods_agree_on_the_sign": "yes"}, "the tetragonal phase's mean static permittivity": {"r²SCAN+rVV10": -17.3, "r²SCAN": -47.6, "PBEsol": -35.6, "LDA": -6.5, "HSE06": -37.0, "methods_agree_on_the_sign": "yes"}, "the monoclinic phase's mean static permittivity": {"r²SCAN+rVV10": -0.6, "r²SCAN": -0.5, "PBEsol": -0.5, "LDA": -0.5, "HSE06": -0.4, "methods_agree_on_the_sign": "yes"}}, "r²SCAN+rVV10_structure_of_the_polar_phase": {"cell_A": [[10.505, 0.0, 0.0], [0.0, 10.025, 0.0], [0.0, 0.0, 10.074]], "fractional_positions": {"Al": "0.9842 0.9987 0.9849; 0.7803 0.5019 0.7308", "Hf": "0.9838 0.9916 0.5015; 0.0163 0.7620 0.2465; 0.9870 0.4954 0.5001; 0.0069 0.2579 0.7497; 0.7354 0.7581 0.5009; 0.7367 0.2654 0.5098; 0.5139 0.7493 0.7462; 0.5202 0.7548 0.2493; 0.4768 0.4864 0.0046; 0.4854 0.4915 0.5045; 0.5126 0.2603 0.7521; 0.2722 0.9926 0.2534; 0.2388 0.7571 0.0025; 0.2336 0.7594 0.5017; 0.2261 0.2504 0.0010", "Zr": "0.0142 0.7642 0.7591; 0.9787 0.4951 0.9962; 0.0147 0.2530 0.2477; 0.7640 0.9919 0.7538; 0.7683 0.9919 0.2495; 0.7320 0.7424 0.9816; 0.7677 0.4914 0.2563; 0.7307 0.2687 0.9946; 0.4898 0.9898 0.9994; 0.4870 0.9903 0.5034; 0.5198 0.2586 0.2562; 0.2648 0.9921 0.7562; 0.2602 0.4916 0.7520; 0.2639 0.4885 0.2534; 0.2340 0.2576 0.5030", "O": "0.8658 0.8636 0.8811; 0.8842 0.8576 0.6263; 0.8667 0.8534 0.3733; 0.9221 0.9002 0.1259; 0.9255 0.5983 0.8193; 0.8175 0.5917 0.5706; 0.9363 0.5938 0.3217; 0.8216 0.5994 0.0826; 0.8447 0.3769 0.8662; 0.8859 0.3644 0.6260; 0.8677 0.3566 0.3768; 0.8824 0.3530 0.1194; 0.9233 0.1031 0.8476; 0.8231 0.0980 0.5837; 0.9303 0.0942 0.3310; 0.6114 0.8830 0.8690; 0.6355 0.8944 0.6233; 0.6171 0.8948 0.3714; 0.6502 0.8856 0.1180; 0.6826 0.6408 0.8103; 0.5650 0.6634 0.5644; 0.6842 0.6591 0.3231; 0.5644 0.6556 0.0683; 0.5935 0.3758 0.8913; 0.6428 0.4011 0.6424; 0.6188 0.3950 0.3852; 0.6328 0.3970 0.1317; 0.6755 0.1518 0.8289; 0.5694 0.1636 0.5730; 0.6866 0.1596 0.3285; 0.5729 0.1512 0.0823; 0.3647 0.8520 0.8751; 0.3834 0.8541 0.6265; 0.3681 0.8532 0.3760; 0.3902 0.8549 0.1258; 0.4297 0.5870 0.8230; 0.3176 0.5919 0.5707; 0.4356 0.5875 0.3195; 0.3117 0.5871 0.0721; 0.3513 0.3551 0.8776; 0.3847 0.3578 0.6283; 0.3683 0.3557 0.3797; 0.3816 0.3480 0.1277; 0.4308 0.0913 0.8249; 0.3187 0.0900 0.5735; 0.4326 0.0889 0.3226; 0.3135 0.0825 0.0698; 0.1116 0.9021 0.8988; 0.1331 0.8965 0.6296; 0.1173 0.8992 0.3708; 0.1810 0.6630 0.8251; 0.0688 0.6618 0.5745; 0.1830 0.6610 0.3221; 0.0656 0.6674 0.0689; 0.1029 0.3902 0.8737; 0.1327 0.3944 0.6246; 0.1159 0.3934 0.3747; 0.1316 0.3892 0.1224; 0.1774 0.1603 0.8188; 0.0660 0.1580 0.5751; 0.1850 0.1595 0.3206; 0.0623 0.1387 0.0733", "H": "0.8084 0.1050 0.0853; 0.1612 0.8688 0.1426"}}, "notes_on_the_results": {"doubts": ["In every method the tetragonal cell has distorted with the cell's own period, and only 40 to 77% of the Hf and Zr that could have eight bonds keep them. That can halve its permittivity.", "In r²SCAN+rVV10 the tetragonal cell would deform if it were wholly free, so its permittivity is only that of a held cell. The other methods weren't tested for that.", "The tetragonal phase's ions don't respond linearly to fields of ±1 MV/cm in r²SCAN+rVV10, so its linear values may hold only for much smaller ones.", "The methods disagree widely on the tetragonal phase's mean static permittivity: from 25.9 to 42.9."]}, "run_times": ["one phase's search with PET-MAD, and its r²SCAN+rVV10 relaxations in our DFT code, 6 runs (96 atoms): 862 to 5,485 s each on 8 vCPUs (AMD EPYC, Intel Xeon).", "r²SCAN+rVV10 relaxations and responses to fields and strains, for 3 phases, in our DFT code (96 atoms): 3,793 s on 16 vCPUs (AMD EPYC).", "the phases relaxed again in r²SCAN, in our DFT code, with steps from PET-MAD (96 atoms): 182 s on 8 vCPUs (Intel Xeon).", "r²SCAN relaxations and responses to fields and strains, for 3 phases, in our DFT code (96 atoms): 1,705 s on 16 vCPUs (AMD EPYC).", "the phases relaxed again in PBEsol, in our DFT code, with steps from PET-MAD (96 atoms): 394 s on 8 vCPUs (Intel Xeon).", "PBEsol relaxations and responses to fields and strains, for 3 phases, in our DFT code (96 atoms): 1,703 s on 16 vCPUs (AMD EPYC).", "the phases relaxed again in LDA, in our DFT code, with steps from PET-MAD (96 atoms): 234 s on 8 vCPUs (Intel Xeon).", "LDA relaxations and responses to fields and strains, for 3 phases, in our DFT code (96 atoms): 2,475 s on 16 vCPUs (Intel Xeon).", "HSE06 relaxations and responses to fields and strains, for 3 phases, in our DFT code (96 atoms): 443 s on one H100."]}